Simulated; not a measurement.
{"title": "Zn in place of Ga, by its depth in GaAs(110)", "sort": "surface segregation", "process": "epitaxy on GaAs from the vapour, or its doping, pretreatment or contamination", "equation": "Zn (deep) + Ga (shallow) → Zn (shallow) + Ga (deep)", "surface": "GaAs(110): unreconstructed, and the face of cleavage rather than the usual one of growth. It is clean.", "series": [{"series": "surface segregation, as the face changes (dopant: Zn; its sublattice: cation sites; crystal: GaAs; cover: none)", "what_changes": "the face", "here": "(110)"}, {"series": "surface segregation, as the dopant changes (its sublattice: cation sites; crystal: GaAs; face: (110); cover: none)", "what_changes": "the dopant", "here": "Zn"}, {"series": "surface segregation, as the crystal changes (dopant: Zn; its sublattice: cation sites; face: (110); cover: none)", "what_changes": "the crystal", "here": "GaAs"}, {"series": "surface segregation, as the strain changes (dopant: Zn; its sublattice: cation sites; crystal: GaAs; face: (110); cover: none)", "what_changes": "the strain", "here": "none"}], "method": {"slab": "The slab has 9 atomic layers, and was built at the bulk's r²SCAN+rVV10 lattice constants. Its lowest layer is held, as is the underside's ending of H. The top's reconstruction and cover were chosen, and weren't tested against others. The dopant was relaxed from the lattice's sites. No other form, such as an interstitial, was searched for. For this record DFT relaxed all but the 24 held atoms of the slab's 120 (Ga₅₃ZnAs₅₄H₁₂), in a periodic cell of 11.98 by 11.30 Å at 90° (1.35 nm²) that is 30 Å high.", "dft": "Plane-wave PAW DFT in our DFT code, with a cutoff of 510 eV (around which the plane waves fade out), a 2×2 mesh of k-points shifted from Γ by 0.5 and 0.5 of a step, Gaussian smearing of 0.02 eV and a dipole correction. Structures were converged on r²SCAN+rVV10's own forces, to 0.03 eV/Å unless a doubt says otherwise, by our optimiser, in which a learned potential only chooses the next point. Each energy is then a single point with a search for lower electronic states, magnetic ones included. The values in HSE06-D3(BJ), rev-vdW-DF2 and RPBE are such single points on r²SCAN+rVV10's structures, and not those methods' own minima or saddles. RPBE has no dispersion term, so can put a state that dispersion binds, as it does a large adsorbed molecule, far too high.", "search": "Each slab was relaxed by DFT from the built lattice, with no search for rebuilt forms, so a lower form may exist."}, "known_errors": ["This sort of step missed our check against measurements. Against 6 measured segregation enthalpies on Si(001) and Ge(001), r²SCAN+rVV10 was off by 0.29 eV on average (53% of their mean size), and too low in 4. On the same structures the error was 0.30 eV (53%) in HSE06-D3(BJ), 0.26 eV (47%) in rev-vdW-DF2, 0.28 eV (51%) in RPBE. Of 9 differences over 0.3 eV between those cases, r²SCAN+rVV10 had the right sign in 8, and was off by 0.39 eV (72%) on average. The references are all one laboratory's, from growth that may not have reached equilibrium, and no compound was checked.", "On our structures, mostly of non-metals, VASP's single points repeated 133 of r²SCAN+rVV10's barriers to 0.008 eV on average (1% of their mean size), and 159 reaction energies to 0.012 eV (1%). A finer k-mesh moved such values by under 0.01 eV on average (under 1%), and by 0.17 eV at most.", "Segregation energies can depend more on the k-mesh than that average, where the dopant gives a carrier. A dopant can also give its carrier to the surface's own states, and its energy then needn't have levelled off by the deep reference's layer.", "Energies are electronic ones, extrapolated to no smearing, with no zero-point, thermal or entropy terms and no spin–orbit coupling. They hold for this slab and coverage, and the slab's size wasn't varied for this case."], "values": [{"quantity": "segregation energy to the top atomic layer", "definition": "The neutral slab's energy with the Zn atom there, less that with it in the sixth atomic layer, so it's negative where the shallower site is favoured. There is one Zn atom to 135 Å² of the face, so neither state is the dilute bulk's.", "eV": {"r²SCAN+rVV10": -0.11, "HSE06-D3(BJ)": -0.3, "rev-vdW-DF2": 0.06, "RPBE": 0.04}, "agreement": "The slab's 3 methods with dispersion disagree on the sign, and span 0.36 eV, or 327% of r²SCAN+rVV10's value. RPBE, without dispersion, has the opposite sign to r²SCAN+rVV10."}, {"quantity": "segregation energy to the second atomic layer", "definition": "As for the value before, at this site.", "eV": {"r²SCAN+rVV10": 0.01, "HSE06-D3(BJ)": 0.01, "rev-vdW-DF2": 0.03, "RPBE": 0.01}, "agreement": "The slab's 3 methods with dispersion agree on the sign, and span 0.02 eV."}, {"quantity": "segregation energy to the third atomic layer", "definition": "As for the value before, at this site.", "eV": {"r²SCAN+rVV10": -0.02, "HSE06-D3(BJ)": -0.03, "rev-vdW-DF2": 0.02, "RPBE": 0.03}, "agreement": "The slab's 3 methods with dispersion lie on both sides of zero, and span 0.05 eV."}, {"quantity": "segregation energy to the fourth atomic layer", "definition": "As for the value before, at this site.", "eV": {"r²SCAN+rVV10": -0.01, "HSE06-D3(BJ)": -0.02, "rev-vdW-DF2": 0.0, "RPBE": 0.0}, "agreement": "The slab's 3 methods with dispersion span 0.02 eV."}], "notes": ["HSE06-D3(BJ)'s values are less sure, since the program warned of the state “Zn in the second atomic layer”, the state “Zn in the third atomic layer”, the state “Zn in the fourth atomic layer” and the state “Zn in the sixth atomic layer” (gap may close).", "In HSE06-D3(BJ) the atoms' moments differ much from r²SCAN+rVV10's in the state “Zn in the fourth atomic layer” and the state “Zn in the sixth atomic layer”."], "states": {"about": "All of these are r²SCAN+rVV10's, unless a key names another method. An atom's number is its place in the cell, and a bonded neighbour is any atom within about 1.3 times the sum of the covalent radii, which at a saddle can be a mere contact. Atoms' moments are Hirshfeld's. A slab's gap and edges are those of the whole thin slab at its k-points, surface states and underside included, so they aren't the material's own. Those points omit Γ, so they can overstate even the slab's gap, and serve only to compare states. The dipole is the whole cell's, and is positive where its positive end is on top.", "each": [{"state": "Zn in the top atomic layer", "formula": "Ga₅₃ZnAs₅₄H₁₂", "forms_relaxed_by_dft": 1, "bonded_neighbours_Å": {"Zn5": "As2 2.35, As17 2.40, As3 2.46"}, "bader_charges_e": {"Zn5": 0.53}, "moments_muB": {"cell": 1.0, "As3": 0.54}, "gap_eV": {"r²SCAN+rVV10": 0.41, "HSE06-D3(BJ)": 0.75}, "band_edges_from_the_vacuum_eV": {"r²SCAN+rVV10": {"highest_filled": -5.32, "lowest_empty": -4.92}, "HSE06-D3(BJ)": {"highest_filled": -5.45, "lowest_empty": -4.71}}, "dipole_e_Å": -0.14, "positions_Å": "As2 3.89 1.07 23.57; As3 7.94 1.43 23.23; Zn5 5.70 2.40 22.86; As17 6.01 4.15 21.25"}, {"state": "Zn in the second atomic layer", "formula": "Ga₅₃ZnAs₅₄H₁₂", "forms_relaxed_by_dft": 1, "bonded_neighbours_Å": {"Zn14": "As22 2.45, As23 2.45, As2 2.47, As26 2.49"}, "bader_charges_e": {"Zn14": 0.55}, "moments_muB": {"cell": 0.71}, "gap_eV": {"r²SCAN+rVV10": 0.03, "HSE06-D3(BJ)": 0.1}, "band_edges_from_the_vacuum_eV": {"HSE06-D3(BJ)": {"highest_filled": -5.64, "lowest_empty": -5.54}}, "dipole_e_Å": -0.34, "positions_Å": "As2 3.99 1.25 23.60; Zn14 3.99 0.04 21.45; As22 2.04 -1.43 21.24; As23 5.95 -1.43 21.24; As26 3.99 1.32 19.31"}, {"state": "Zn in the third atomic layer", "formula": "Ga₅₃ZnAs₅₄H₁₂", "forms_relaxed_by_dft": 1, "bonded_neighbours_Å": {"Zn29": "As41 2.43, As26 2.43, As27 2.44, As17 2.44"}, "bader_charges_e": {"Zn29": 0.56}, "moments_muB": {"cell": 0.57}, "gap_eV": {"r²SCAN+rVV10": 0.02, "HSE06-D3(BJ)": 0.09}, "dipole_e_Å": -0.24, "positions_Å": "As17 5.99 4.21 21.22; As26 4.01 1.34 19.27; As27 7.97 1.34 19.27; Zn29 5.99 2.76 19.26; As41 5.99 4.15 17.27"}, {"state": "Zn in the fourth atomic layer", "formula": "Ga₅₃ZnAs₅₄H₁₂", "forms_relaxed_by_dft": 1, "bonded_neighbours_Å": {"Zn38": "As26 2.42, As46 2.43, As47 2.43, As50 2.44"}, "bader_charges_e": {"Zn38": 0.57}, "gap_eV": {"r²SCAN+rVV10": 0.0, "HSE06-D3(BJ)": 0.08}, "dipole_e_Å": -0.18, "positions_Å": "As26 3.99 1.32 19.26; Zn38 3.99 -0.06 17.28; As46 2.01 -1.47 17.24; As47 5.97 -1.47 17.24; As50 3.99 1.32 15.27"}, {"state": "Zn in the sixth atomic layer", "formula": "Ga₅₃ZnAs₅₄H₁₂", "forms_relaxed_by_dft": 1, "bonded_neighbours_Å": {"Zn62": "As50 2.43, As70 2.43, As74 2.43, As71 2.43"}, "bader_charges_e": {"Zn62": 0.58}, "gap_eV": {"r²SCAN+rVV10": 0.0, "HSE06-D3(BJ)": 0.08}, "dipole_e_Å": -0.04, "positions_Å": "As50 3.99 1.33 15.24; Zn62 3.99 -0.07 13.25; As70 2.02 -1.48 13.26; As71 5.97 -1.48 13.26; As74 3.99 1.31 11.25"}]}, "run_times": ["r²SCAN+rVV10 relaxation in our DFT code, with the learned potential PET-MAD choosing the steps, 5 runs (120 atoms): 336 to 1,215 s each on 32 vCPUs (AMD EPYC, Intel Xeon).", "r²SCAN+rVV10 single point in our DFT code, with a search for lower electronic states, 5 runs (120 atoms): 180 to 1,084 s each on 32 vCPUs (AMD EPYC, Intel Xeon).", "rev-vdW-DF2 single point in our DFT code, with a search for lower electronic states, 5 runs (120 atoms): 139 to 841 s each on 32 vCPUs (AMD EPYC, Intel Xeon).", "RPBE single point in our DFT code, with a search for lower electronic states, 5 runs (120 atoms): 140 to 882 s each on 32 vCPUs (AMD EPYC, Intel Xeon).", "HSE06-D3(BJ) single point in our DFT code, with a search for lower electronic states, 5 runs (120 atoms): 830 to 1,515 s each on 60 vCPUs (AMD EPYC, Intel Xeon)."]}